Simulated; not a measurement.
{"formula": "C16H38Br2N2O2", "space_group": "P-1", "property": "band gap", "method": {"name": "HSE06, without phonons or spin–orbit coupling, but for the values that name the coupling", "program": "dft", "known_error": "In our tests on crystals of molecules or rare-gas atoms, HSE06's gap was 2 to 4.6 eV narrower than our G₀W₀'s and 3.8 narrower than one measured band gap, though 0.3 above one edge of absorption."}, "notes": ["Coordinates of k are in the reciprocal axes of the conventional cell."], "values": {"band_gap_eV": 6.45, "gap_type": "indirect", "valence_top_at": "zone-boundary point k = (0, 0.5, 0.5)", "conduction_bottom_at": "Γ", "least_direct_gap_eV": 6.59, "least_direct_gap_at": "Γ", "band_gap_with_spin_orbit_eV": 6.37}, "structure": {"cell": {"a": 8.214, "b": 7.932, "c": 8.557, "alpha": 82.84, "beta": 77.31, "gamma": 65.45}, "sites": [["C", "2i", 0.0532, 0.1408, 0.3493], ["C", "2i", 0.0614, 0.2884, 0.2196], ["C", "2i", 0.2527, -0.0021, 0.3394], ["C", "2i", 0.255, 0.3784, 0.3434], ["C", "2i", 0.3061, 0.3712, 0.0481], ["C", "2i", 0.3642, 0.0773, 0.21], ["C", "2i", 0.4176, 0.4801, 0.4982], ["C", "2i", 0.4322, 0.3967, 0.3412], ["H", "2i", 0.0011, 0.1987, 0.4683], ["H", "2i", 0.0357, 0.9212, 0.6722], ["H", "2i", 0.0376, 0.5703, 0.7553], ["H", "2i", 0.0547, 0.2511, 0.1032], ["H", "2i", 0.127, 0.8289, 0.0801], ["H", "2i", 0.1438, 0.5158, 0.3422], ["H", "2i", 0.2068, 0.9217, 0.932], ["H", "2i", 0.2223, 0.301, 0.4516], ["H", "2i", 0.2258, 0.5201, 0.0513], ["H", "2i", 0.2708, 0.8628, 0.3042], ["H", "2i", 0.2944, -0.0192, 0.4551], ["H", "2i", 0.28, 0.3124, 0.9524], ["H", "2i", 0.295, 0.6093, 0.5157], ["H", "2i", 0.3746, 0.0286, 0.0931], ["H", "2i", 0.3991, 0.3855, 0.5988], ["H", "2i", 0.4506, 0.3409, 0.0319], ["H", "2i", 0.4587, 0.4866, 0.24], ["H", "2i", 0.4993, 0.0512, 0.2297], ["H", "2i", 0.4514, 0.7379, 0.6723], ["O", "2i", 0.2414, 0.8175, 0.0093], ["N", "2i", 0.2507, 0.2832, 0.2029], ["Br", "2i", 0.1413, 0.1795, 0.7594]], "relaxed_in": "r²SCAN+rVV10", "starting_structure": "a measured one from the Crystallography Open Database"}, "ground_state": {"method": "r²SCAN+rVV10", "program": "dft", "energy_above_hull_meV_per_atom": 90, "band_gap_eV": 5.57, "magnetic_order": "none"}, "notes_on_the_results": {"notes": ["The gap with spin–orbit coupling is HSE06's, less the 0.08 eV that the coupling takes from the gap in r²SCAN on this structure.", "The remaining notes are on the crystal's structure and ground state.", "Its volume ends 7% smaller than in the measured structure from which it began. The calculation leaves out thermal and zero-point expansion."]}, "run_times": {"this_property": ["HSE06 single point with band energies (60 atoms, 12 k-points, bands at 6 k-points): 14 s on 16 vCPUs (AMD EPYC).", "r²SCAN single point, 2 runs (60 atoms): 15 s (3×3×3 k-mesh) and 27 s (100 k-points) on 16 vCPUs (Intel Xeon).", "r²SCAN single point with band energies, 2 runs (60 atoms, 3×3×3 k-mesh): 9 s (bands at 29 k-points) and 13 s (bands at 107 k-points) on 16 vCPUs (AMD EPYC).", "r²SCAN+SOC single point with band energies (60 atoms, 3×3×3 k-mesh, with a search for the band edges over many further k-points): 14 s on 16 vCPUs (AMD EPYC).", "Together these used 25 vCPU-minutes.", "Of these, the runs added for a study of the band edges with spin–orbit coupling (methods run: r²SCAN, r²SCAN+SOC) used 21 vCPU-minutes.", "A calculation may also rest on runs that weren't added for it."]}}